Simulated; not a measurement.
{"formula": "BaZnF4", "space_group": "Cmc2_1", "property": "relaxed structure and ground state", "method": {"name": "vdW-DF-cx", "program": "VASP 6.6.1", "in_general": "The crystal is relaxed with density functional theory in VASP, a plane-wave PAW code, using vdW-DF-cx, a nonlocal van der Waals functional, with spin. DFT starts from a learned potential's guess (PET-MAD or PET-OMat) where that lies near the starting structure, and from the starting structure too where the guess goes far. A few collinear magnetic orders are tried wherever a moment survives, and the relaxation keeps the starting symmetry unless such an order lowers it. All this is at 0 K, for perfectly ordered crystals, without zero-point energy, spin–orbit coupling or a Hubbard U. VASP gives the energies, forces and stresses, and our own optimiser moves the atoms and the cell, with the stress corrected for the finite cutoff."}, "values": {"volume_Å3_per_atom": 14.81, "density_g_per_cm3": 5.21, "formation_energy_eV_per_atom": -3.18, "band_gap_eV": 4.76, "least_direct_gap_eV": 4.76, "magnetic_order": "none"}, "structure": {"cell": {"a": 4.223, "b": 14.501, "c": 5.806}, "sites": [["Ba", "4a", 0, 0.1464, 0], ["Zn", "4a", 0, 0.4114, 0.0383], ["F", "4a", 0, 0.0782, 0.5503], ["F", "4a", 0, 0.3, 0.2424], ["F", "4a", 0, 0.3306, 0.7651], ["F", "4a", 0, 0.4705, 0.3672]], "relaxed_in": "vdW-DF-cx", "starting_structure": "a measured one from the Crystallography Open Database", "before_relaxation": {"space_group": "Cmc2_1", "cell": {"a": 4.204, "b": 14.573, "c": 5.848}, "sites": [["Ba", "4a", 0, 0.1474, 0], ["Zn", "4a", 0, 0.413, 0.037], ["F", "4a", 0, 0.0807, 0.5455], ["F", "4a", 0, 0.3022, 0.2374], ["F", "4a", 0, 0.3336, 0.7662], ["F", "4a", 0, 0.4712, 0.3626]]}}, "measured": ["Measured at 290 K: a = 4.204 Å, b = 14.573 Å and c = 5.848 Å (Posse et al., Acta Crystallographica B, 2009; COD 2104455). The relaxed volume is 0.8% smaller. In the measured cell, the relaxed fractional coordinates put every atom within 0.05 Å of its measured place."], "notes_on_the_results": {"notes": ["Relaxed BaZnF₄: space group Cmc2_1, 12 atoms in the primitive cell, 14.81 Å³ per atom, 5.21 g/cm³", "Neighbours: Ba has 11 F at 2.63 to 3.34 Å [2 more F at 3.94 Å]. Zn has 6 F at 1.97 to 2.12 Å [ZnF₆ octahedron, angles 78 to 96°]. F1 has 2 Zn at 2.12 Å (171° apart) and 3 Ba (1 at 2.79, 1 at 3.27 and 1 at 3.34 Å). F2 has 1 Zn at 2.00 Å and 3 Ba (1 at 2.63 and 2 at 2.70 Å). F3 has 1 Zn at 1.97 Å and 3 Ba (2 at 2.63 and 1 at 3.00 Å). F4 has 2 Zn at 1.98 and 2.09 Å (144° apart) and 2 Ba at 2.82 Å. The shortest Ba–Zn distance is 3.51 Å and Zn–Zn 3.88 Å.", "Formation energy: −3.180 eV per atom, from bcc Ba (space group Im-3m), hcp Zn (space group P6_3/mmc) and F₂ molecules.", "Magnetism: no moments survive from a start with parallel spins.", "Band gap (vdW-DF-cx): 4.76 eV, direct, at Γ. The valence bands are as high at a point near k = (0.4, 0, 0), to within 0.01 eV. Here k is in the reciprocal axes of the conventional cell."]}, "run_times": {"this_calculation": ["VASP, vdW-DF-cx single point, 2 runs (12 atoms): 57 s (36 k-points, spin-polarised, light settings) and 96 s (135 k-points) on 16 vCPUs (AMD EPYC).", "The learned potential PET-OMat, finite-difference Hessian to precondition DFT's relaxation (12 atoms): 10 s on 4 vCPUs (Intel Xeon).", "VASP, vdW-DF-cx relaxation (12 atoms, 36 k-points, 4 steps): 2.9 min on 16 vCPUs (AMD EPYC).", "VASP, vdW-DF-cx single point with band energies (12 atoms, 48 k-points, bands at 119 k-points): 3.5 min on 16 vCPUs (AMD EPYC).", "Together these used 2.4 vCPU-hours."]}}